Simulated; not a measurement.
{"formula": "Sr2Au2SbP", "space_group": "P-6m2", "property": "optical response and colour of a metal", "method": {"name": "r²SCAN+rVV10", "program": "dft", "known_error": "In our tests on 21 metals, its reflectance near 633 nm missed the measured one by 4 percentage points in the median, but by 19 to 28 in copper, TiN and AuAl₂, and in an earlier test by 38 in VN."}, "notes": ["The spectrum is that of independent particles, without local fields or spin–orbit coupling. The free electrons' damping isn't calculated, but taken as 0.1 eV. The transitions between bands are smeared by 0.1 eV, and their lifetimes, which would smooth peaks and dips, are left out.", "A reflectance is a flat surface's at normal incidence, and the colour is that of its mirror reflection in daylight. They and ε are means over polarisations. The film is free-standing and has that mean ε, and the sunlight is AM1.5G. The sphere is far smaller than the wavelength, and a value for a range is a mean over photon energy.", "r²SCAN+rVV10 puts the filled d bands of Au too high, so any transitions from them begin too low, in a true metal by some tenths of an eV.", "The lowest plasmon is taken as the first energy at which ε₁ rises through zero with an ε₂ under 2, or under 5 if that zero is sharp. The strongest peak of energy loss can lie far higher. Over 8 eV ε₁ often grazes zero, so the plasmon can be many eV wide, and another zero could have counted. Its energy hasn't been tested against measurement."], "structure": {"cell": {"a": 4.538, "c": 8.534}, "sites": [["Sr", "2g", 0, 0, 0.2364], ["Au", "1c", "1/3", "2/3", 0], ["Au", "1f", "2/3", "1/3", 0.5], ["Sb", "1d", "1/3", "2/3", 0.5], ["P", "1e", "2/3", "1/3", 0]], "relaxed_in": "r²SCAN+rVV10", "starting_structure": "a calculated one from the Open Quantum Materials Database"}, "values": {"unscreened_plasma_energy_of_free_electrons_eV": 1.67, "least_unscreened_plasma_energy_over_polarisations_eV": 0.23, "polarisation_of_plasmon_and_onset": "across c", "lowest_plasmon_eV": 12.5, "interband_onset_eV": null, "reflectance_percent": {"450 nm": 45, "550 nm": 48, "633 nm": 45, "650 nm": 45}, "permittivity_at_633_nm": {"ε1": 18, "ε2": 15}, "interband_ε2": {"0.5 eV": 5.5, "0.75 eV": 7.0, "1 eV": 4.6, "1.25 eV": 5.4, "1.5 eV": 5.1, "2 eV": 15, "3 eV": 11, "5 eV": 6.6}, "colour_CIELAB": {"L*": 75, "a*": -3, "b*": 2, "C*": 4}, "sunlight_absorbed_by_an_opaque_piece_percent": 60, "daylight_through_a_10_nm_film_percent": 23, "width_of_hyperbolic_range_eV": 0.0, "absorption_of_a_small_sphere_in_water_um2_per_um3": {"400 to 700 nm": 12, "700 to 1350 nm": 2.2}, "mean_interband_ε2_from_800_to_2500_nm": 5.5}, "ground_state": {"method": "r²SCAN+rVV10", "program": "dft", "energy_above_hull_meV_per_atom": 48, "magnetic_order": "none"}, "notes_on_the_results": {"notes": ["The free electrons' plasma energy is 1.67 eV (2.0 across c and 0.2 along c). The plasmon is given for light polarised across c, where the crystal conducts best. That polarisation's ε₁ first rises through zero at 0.54 eV, but with an ε₂ of 10 that is too damped to count as a plasmon. The lowest zero that is sharp, or has little loss, is the plasmon at 12.50 eV.", "Up to 8 eV, the mean ε₂ of the transitions between bands has a local peak of 19 at 2.4 eV. For light polarised across c, the ε₂ of the transitions between bands is already over 1 at 0.3 eV, the lowest energy that is looked at, so no onset is given. A clear window, in which it stays under 1 just above the plasmon, is looked for only where the plasmon lies under 5 eV.", "The absorption of a small sphere of it in water has no strong, clear peak between 0.5 and 5 eV, but rises to 59 μm² per μm³ by 5 eV. The sphere's plasmon needs ε₁ near −3.5 and a small ε₂.", "From 4.25 eV to 7.30 eV, ε₁ is negative for one polarisation and positive for another, and that is the widest of several such stretches. But to count as hyperbolic it has to be larger in size than ε₂ in both, and no such range is 0.05 eV wide. Within that stretch it comes nearest at 5.12 eV, where ε is −2.4 + 6.1i across c and 4.8 + 7.4i along c."]}, "run_times": {"this_property": ["r²SCAN+rVV10 single point with independent-particle optics (6 atoms, 500 k-points, 92 bands, k·p interpolation between the k-points): 62 s on 4 vCPUs (AMD EPYC)."]}}